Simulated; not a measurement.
{"formula": "Ti3Nb2In2", "space_group": "C2/m", "property": "plasma frequency and Fermi velocity", "method": {"name": "r²SCAN", "program": "The DFT code and BoltzTraP2 26.3.1", "known_error": "In our tests on 28 metals, its plasma frequencies missed the measured ones by 13% in the median and were mostly too high, most of all in the magnets Fe and FeSn, at 1.7 and 2.6 times the measured."}, "notes": ["BoltzTraP2 interpolated the bands from 1242 irreducible k-points. The sums over the Fermi surface are at 300 K, without spin–orbit coupling. The plasma frequency is Drude's, unscreened. All electrons are taken to have one mean free path λ, which isn't calculated. Correlations that make electrons heavier are left out.", "These are the figures of the magnetic order that is given, and can change much with that order.", "The remaining notes are on the crystal's structure and ground state.", "r²SCAN can give a metal moments that are too large, or that the real one lacks, and can choose the wrong order."], "values": {"plasma_frequency_eV": 2.57, "rms_fermi_velocity_1e5_m_per_s": 2.9, "resistivity_times_mean_free_path_1e-16_ohm_m2": 23.1, "lowest_plasma_frequency_eV": 2.03, "highest_plasma_frequency_eV": 3.15, "resistivity_times_mean_free_path_along_best_axis_1e-16_ohm_m2": 16.2, "resistivity_times_mean_free_path_along_worst_axis_1e-16_ohm_m2": 33.6, "spin_polarisation_of_current_percent": 14}, "structure": {"cell": {"a": 10.157, "b": 3.645, "c": 7.064, "beta": 97.47}, "sites": [["Ti", "2a", 0, 0, 0], ["Ti", "4i", 0.151, 0, 0.4204], ["Nb", "4i", 0.2899, 0, 0.8645], ["In", "4i", 0.4268, 0, 0.2857]], "relaxed_in": "r²SCAN", "starting_structure": "a calculated one from the Alexandria database"}, "ground_state": {"method": "r²SCAN", "program": "dft", "energy_above_hull_meV_per_atom": 51, "magnetic_order": "ferromagnetic"}, "notes_on_the_results": {"notes": ["The plasma frequency is 3.15 eV along b, 2.40 at 6° from [10−1] and 2.03 at 26° from the normal to the ab plane, with a root mean square of 2.57.", "The resistivity times λ is 16.2 × 10⁻¹⁶ Ω m² along b, 25.9 at 12° from [10−1] and 33.6 at 20° from the normal to the ab plane, with a harmonic mean of 23.1.", "The mean plasma frequency is 1.94 eV for the majority spin and 1.69 eV for the minority spin, which add in squares. In these sums the two spins have 0.30 and 0.26 states per eV and atom, with root-mean-square velocities of 2.99 and 2.79 × 10⁵ m/s. With one relaxation time, the current's spin polarisation is 14%, in favour of the majority spin."]}, "run_times": {"this_property": ["r²SCAN single point with band energies, 6 runs (7 atoms, 960 k-points, spin-polarised): from 26 s (bands at 162 k-points) to 45 s (bands at 320 k-points) on 16 vCPUs, summing to 3.4 min.", "BoltzTraP2, band interpolation and Boltzmann transport, 3 runs (7 atoms, 12 bands): from 6 s (162 irreducible k-points) to 11 s (1,242 irreducible k-points) on 4 vCPUs (AMD EPYC), summing to 23 s.", "Together these used 56 vCPU-minutes."]}}